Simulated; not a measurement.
{"formula": "In12Sn3Sb", "space_group": "P4/mmm", "property": "orbital make-up of the electronic states", "method": {"name": "r²SCAN, with Löwdin's projections of the states", "program": "our DFT code", "known_error": "In our tests on 61 crystals, our DFT code and VASP agreed within 0.05 eV on a centre and 1 point on a share nine times in ten, but another choice of orbitals often changes a share by 10 to 60% of itself, and typically moves a centre by 0.1 eV, or by 0.3 for an early metal's d and 0.7 for a metal's p."}, "notes": ["Our DFT code projects the states on free atoms' orbitals, made orthogonal by Löwdin's method, and our own script averages over energy, so counts and shares are approximate.", "A shell's centre is the mean energy of the middle 80% of its filled states, over all its element's atoms, and its marks are the means around their 10% and 90% points. Its count includes its share of the bonds, so a formally empty shell has one too.", "Energies are from the Fermi level, and states are counted down to −17 eV. A shell may have gaps between its marks, so its centre is a mean and needn't be a level. Weight in a distant band can pull a mark far out, and the centre too.", "Densities of states are of both spins, and are converged to about 5%, except beside narrow peaks and in dips. Those at the Fermi level are averaged over about 0.1 eV, so beside a steep edge they take in its tail.", "The rest of the states lies in shells that aren't named, such as most elements' outer s, or in no orbital, as between the atoms.", "These states are calculated without spin–orbit coupling, which would split In 5p, Sb 5p and Sn 5p.", "The remaining notes are on the crystal's structure and ground state.", "r²SCAN puts grey tin, the reference for Sn, about 0.1 eV per atom too far below white tin, the metal (against the real difference in Mehl et al., arXiv:2010.07168). So a metal's formation energy can be about 0.1 eV too high for each Sn atom, as our fit to measured intermetallics also finds, with a wide scatter. That changes its energy above the hull only where elemental Sn is a competing phase."], "caution": "The crystal's structure or ground state is in some doubt; see the notes after the results.", "values": {"filled_shells": {"In 5s": {"electrons_per_atom": 1.3, "centre_eV": -4.54, "lower_mark_eV": -8.3, "upper_mark_eV": -1.0}, "In 5p": {"electrons_per_atom": 1.7, "centre_eV": -3.74, "lower_mark_eV": null, "upper_mark_eV": -0.6}, "Sn 5s": {"electrons_per_atom": 1.6, "centre_eV": -6.57, "lower_mark_eV": -9.4, "upper_mark_eV": -2.1}, "Sn 5p": {"electrons_per_atom": 2.3, "centre_eV": -2.96, "lower_mark_eV": -7.0, "upper_mark_eV": -0.5}, "Sb 5s": {"electrons_per_atom": 1.7, "centre_eV": -8.8, "lower_mark_eV": -10.6, "upper_mark_eV": -3.4}, "Sb 5p": {"electrons_per_atom": 3.2, "centre_eV": -2.76, "lower_mark_eV": -6.3, "upper_mark_eV": -0.6}}, "states_at_the_fermi_level_per_eV_per_atom": 0.45, "mean_states_per_eV_per_atom_in_ranges_from_the_fermi_level": {"−1.5 to 0 eV": 0.47, "−0.3 to 0 eV": 0.45, "0 to 0.3 eV": 0.46, "0 to 1.5 eV": 0.48}, "shares_at_the_fermi_level_percent": {"In 5p": 46, "In 5s": 21, "Sn 5p": 19, "Sb 5p": 8, "Sn 5s": 3, "Sb 5s": 1, "the rest": 3}, "states_at_the_fermi_level_per_eV_per_atom_of_its_element": {"In 5s": 0.13, "In 5p": 0.28, "Sn 5s": 0.073, "Sn 5p": 0.45, "Sb 5s": 0.057, "Sb 5p": 0.58}}, "structure": {"cell": {"a": 4.437, "c": 21.874}, "sites": [["In", "1a", 0, 0, 0], ["In", "1b", 0, 0, 0.5], ["In", "2g", 0, 0, 0.2382], ["In", "4i", 0, 0.5, 0.1227], ["In", "4i", 0, 0.5, 0.3723], ["Sn", "1c", 0.5, 0.5, 0], ["Sn", "2h", 0.5, 0.5, 0.2567], ["Sb", "1d", 0.5, 0.5, 0.5]], "relaxed_in": "r²SCAN", "starting_structure": "a calculated one from the Alexandria database"}, "ground_state": {"method": "r²SCAN", "program": "our DFT code", "energy_above_hull_meV_per_atom": 101, "magnetic_order": "none"}, "notes_on_the_results": {"notes": ["Part of In 5p lies far down, among the s bands, which pull its lower mark down to −8.6 eV, so that isn't given as a value.", "Within 1.5 eV of the Fermi level the density of states, per eV and atom and averaged over about 0.1 eV, is highest (0.51) at the upper end of that range. Within 1.5 eV of the Fermi level it is lowest (0.44) at −0.25 eV.", "The remaining notes are on the crystal's structure and ground state.", "The crystal's relaxation moved far from the starting structure."]}, "run_times": {"this_property": ["Our DFT code, r²SCAN single point with density of states (16 atoms, 192 k-points, 675-point k-mesh for the density of states): 62 s on 16 vCPUs (Intel Xeon)."]}}